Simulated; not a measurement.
{"formula": "Fr2C2O4·H2O", "space_group": "C2/c", "property": "electric field gradients and quadrupole couplings", "method": {"name": "r²SCAN", "program": "dft", "known_error": "In our tests on 74 crystals, 83 quadrupole couplings of various elements lay typically 10% from the measured ones, and within 25% four times in five, though small ones can be far off."}, "notes": ["The gradients are for atoms at rest. Vzz is the tensor's principal value of largest size. A coupling is the size of eQVzz/h, for the isotope's tabulated quadrupole moment Q (Stone, IAEA, INDC(NDS)-0833, 2021). A site's number counts its element's sites in the structure's order.", "We haven't compared a gradient at Fr with measurement, so the known error doesn't cover it.", "Our tests had no ²H. Where water or a CH₃, NH₃ or NH₄ group turns, a measured coupling is an average, and can be far smaller.", "The values leave out spin–orbit coupling.", "The remaining notes are on the crystal's structure and ground state.", "Nearly all the compounds of Fr from which the hull is built are copies of like elements' compounds, so a missing competing phase is likelier than usual.", "The gap in r²SCAN is typically 20 to 30% too narrow, by our tests."], "caution": "Some of these results are doubtful; see the notes after them.", "structure": {"cell": {"a": 9.823, "b": 7.039, "c": 11.46, "beta": 104.37}, "sites": [["Fr", "8f", 0.1343, 0.1867, 0.1291], ["H", "8f", 0.0419, 0.3744, 0.6991], ["C", "8f", 0.2346, 0.311, 0.5534], ["O", "4e", 0, 0.5442, 0.25], ["O", "8f", 0.1306, 0.2614, 0.5921], ["O", "8f", 0.1839, 0.0535, 0.4078]], "relaxed_in": "r²SCAN", "starting_structure": "a guess, made by putting other elements into another crystal's structure, with its cell estimated from like compounds, by learned potentials and a fit to DFT's volumes"}, "values": {"sites": {"Fr": {"Vzz_1e21_V_per_m2": -14.1, "asymmetry": 0.61}, "H": {"Vzz_1e21_V_per_m2": 3.52, "asymmetry": 0.11, "isotope": "2H", "quadrupole_coupling_size_MHz": 0.243, "highest_NQR_line_MHz": 0.189}, "C": {"Vzz_1e21_V_per_m2": 3.73, "asymmetry": 0.21}, "O1": {"Vzz_1e21_V_per_m2": -13.2, "asymmetry": 0.9, "Vzz_axis": "at 90° to the line to its nearest atom, an H", "isotope": "17O", "quadrupole_coupling_size_MHz": 8.15, "highest_NQR_line_MHz": 2.19}, "O2": {"Vzz_1e21_V_per_m2": -13.6, "asymmetry": 0.41, "Vzz_axis": "at 87° to its shortest bond (to C)", "isotope": "17O", "quadrupole_coupling_size_MHz": 8.39, "highest_NQR_line_MHz": 2.44}, "O3": {"Vzz_1e21_V_per_m2": -14.1, "asymmetry": 0.29, "Vzz_axis": "at 89° to its shortest bond (to C)", "isotope": "17O", "quadrupole_coupling_size_MHz": 8.75, "highest_NQR_line_MHz": 2.58}}}, "ground_state": {"method": "r²SCAN", "program": "dft", "energy_above_hull_meV_per_atom": 45, "magnetic_order": "none"}, "notes_on_the_results": {"notes": ["By Löwdin's projections, O1's p orbital along the axis of Vzz holds 1.96 electrons, and the two across it 1.59 each on average; O2's p orbital along the axis of Vzz holds 1.84 electrons, and the two across it 1.52 each on average; O3's p orbital along the axis of Vzz holds 1.85 electrons, and the two across it 1.52 each on average. These counts move charge from anions to cations, so they compare only between sites with like neighbours, and to about 0.03 electron. In our tests such counts followed large changes of a gradient, but not always those of about 10%.", "Where the asymmetry is near 1, Vzz's sign and axis say little."]}, "run_times": {"this_property": ["r²SCAN single point with electric field gradients (22 atoms, 108 k-points): 14 s on 16 vCPUs (Intel Xeon).", "r²SCAN single point (22 atoms, 108 k-points): 17 s on 16 vCPUs (Intel Xeon).", "Together these used 8.3 vCPU-minutes."]}}